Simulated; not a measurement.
{"formula": "Li2FeCrO4", "space_group": "P-1", "property": "refractive index and optical absorption", "method": {"name": "r²SCAN+U by independent particles, moved to HSE06's gap, without excitons, local fields, phonons or spin–orbit coupling", "program": "dft", "known_error": "We have no test on magnets, and in our tests on 54 other crystals with direct gaps over 1.2 eV, it missed the refractive index measured below the gap by 3% on average."}, "notes": ["In a magnet one shift for all transitions is crude, and those within an ion's own shell, which colour many such crystals, are missing.", "The onsets share the error of HSE06's gap. In our tests on 44 magnetic insulators of 3d metals, HSE06 missed the measured gap, mostly an edge of absorption, by 0.7 eV on average, and was usually too wide.", "Coordinates of k are in the reciprocal axes of the conventional cell.", "The remaining notes are on the crystal's structure and ground state.", "In our tests on oxides, the gap in r²SCAN with a U missed measured ones by 0.5 eV on average, and was about as often too wide as too narrow.", "r²SCAN+U can choose the wrong magnetic order, or give one to a crystal that really has none."], "caution": "The crystal's structure or ground state is in some doubt; see the notes after the results.", "values": {"refractive_index_at_long_wavelengths": 2.08, "electronic_permittivity": 4.32, "refractive_index_at_589_nm": 2.16, "refractive_index_at_589_nm_by_polarisation": {"perpendicular to the bc plane": 2.0, "at 28° from c": 2.23, "at 39° from b": 2.24}, "birefringence_at_long_wavelengths": 0.194, "birefringence_at_589_nm": 0.245, "abbe_number": 15, "onset_of_direct_absorption_at_1_per_μm_eV": 3.01, "onset_above_band_gap_eV": 0.11, "onset_of_direct_absorption_at_10_per_μm_eV": 3.39, "direct_absorption_at_589_nm_per_μm": 0, "efficiency_of_an_ideal_solar_cell_0.5_μm_thick_by_direct_absorption_percent": 4.2}, "structure": {"cell": {"a": 5.096, "b": 5.85, "c": 7.756, "alpha": 79.05, "beta": 77.45, "gamma": 73.29}, "sites": [["Li", "1a", 0, 0, 0], ["Li", "1c", 0, 0.5, 0], ["Li", "2i", 0.002, 0.6639, 0.3347], ["Li", "2i", 0.0023, 0.8318, 0.6679], ["Fe", "1f", 0.5, 0, 0.5], ["Fe", "2i", 0.4999, 0.8298, 0.1664], ["Cr", "1h", 0.5, 0.5, 0.5], ["Cr", "2i", 0.4999, 0.6689, 0.8333], ["O", "2i", 0.2692, 0.9939, 0.7498], ["O", "2i", 0.2696, 0.825, 0.4158], ["O", "2i", 0.2697, 0.1645, 0.083], ["O", "2i", 0.2735, 0.6564, 0.0783], ["O", "2i", 0.2742, 0.5003, 0.7449], ["O", "2i", 0.2738, 0.3329, 0.4121]], "relaxed_in": "r²SCAN+U (U = 2.5 eV on Fe and 1 eV on Cr)", "starting_structure": "a calculated one from the Materials Project"}, "ground_state": {"method": "r²SCAN+U", "program": "dft", "energy_above_hull_meV_per_atom": 12, "magnetic_order": "ferrimagnetic", "kind_of_order_is_decided_in_this_method": false}, "notes_on_the_results": {"notes": ["Every transition is moved up by 1.14 eV, which makes the least direct gap 2.98 eV, as in HSE06. The band gap in HSE06 is 2.89 eV, and without phonons nothing is absorbed between the two.", "The transition across r²SCAN+U's least direct gap, at the zone-boundary point k = (0.5, 0.5, 0), is weak: its Kane energy 2|p|²/m is 0.08 eV, as a mean over polarisations. No transition at that point up to 3.0 eV higher has a mean Kane energy of 1 eV.", "Some polarisation reaches 1 per μm at 2.98 eV, and at 3.49 eV all of them do, a spread of 0.51 eV. The first polarisation lies at 43° from c and the last perpendicular to the bc plane, 79° apart.", "Up to 10 eV, the mean ε₂, smoothed by 0.1 eV, has peaks of 1.6 at 3.6 eV and 5.4 at 7.5 eV.", "Sunlight (AM1.5G) offers 2.5 mA/cm² above the band gap of 2.89 eV, of which a film 500 nm thick on a mirror, with no reflection at its front, absorbs 1.8 by direct transitions. With only the radiative loss of a perfect absorber with that gap, a film's efficiency would be 4.2%.", "The remaining notes are on the crystal's structure and ground state.", "The magnetic order is undecided, since the lowest states are too close to rank with confidence.", "The gap depends on the order: in r²SCAN+U and on the same k-points, another state, with opposed spins and no net moment, has a gap that is 0.09 eV wider."]}, "run_times": {"this_property": ["HSE06 single point with band energies (24 atoms, 32 k-points, bands at 4 k-points, spin-polarised): 65 s on 16 vCPUs (Intel Xeon).", "r²SCAN+U single point with independent-particle optics (24 atoms, 224 k-points, 178 bands, k·p interpolation between the k-points, spin-polarised): 4.1 min on 16 vCPUs (Intel Xeon).", "r²SCAN+U single point with independent-particle optics (24 atoms, 224 k-points, 1 k-point for the optics, 61 empty bands, spin-polarised): 2.8 min on 16 vCPUs (Intel Xeon).", "Together these used 2.1 vCPU-hours."]}}